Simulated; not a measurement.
{"formula": "Ti5O9", "space_group": "P-1", "property": "Bader charges", "method": {"name": "r²SCAN+U (U = 1.4 eV on Ti), with Bader's analysis of the density", "program": "our DFT code", "known_error": "In our tests on over 100 crystals, our DFT code's and VASP's mean charges of an element differed by 0.01 e in the median, and by about 0.3 e at most, in perchlorates, where our DFT code's match a calculation with all the electrons."}, "notes": ["Sites are numbered by element in the order of the structure's list, and are given only where an element's atoms differ by 0.05 e or more.", "A Bader charge is not an oxidation state: in a salt it's usually smaller, and in an alloy it also counts how the atoms share the space.", "Our own script averages the atoms' charges, and gives any maximum of the density on a bond between two like atoms of a non-metal or metalloid to those atoms.", "The remaining notes are on the crystal's structure and ground state.", "r²SCAN+U can choose the wrong magnetic order, or give one to a crystal that really has none.", "A U can give moments to a compound with one d electron that really has none, as it does the metal SrVO₃, and VO₂, whose ions really pair."], "values": {"mean_charges_e": {"Ti": 2.27, "O": -1.26}, "charges_of_unlike_sites_e": {"Ti1": 2.15, "Ti2": 2.14, "Ti3": 2.33, "Ti4": 2.13, "Ti5": 2.36, "Ti6": 2.37, "O1": -1.26, "O2": -1.22, "O3": -1.26, "O4": -1.21, "O5": -1.22, "O6": -1.29, "O7": -1.24, "O8": -1.32, "O9": -1.31}, "mean_basin_volumes_Å3": {"Ti": 7.4, "O": 12.5}}, "structure": {"cell": {"a": 5.636, "b": 7.122, "c": 8.49, "alpha": 69.95, "beta": 75.2, "gamma": 71.5}, "sites": [["Ti", "1a", 0, 0, 0], ["Ti", "1c", 0, 0.5, 0], ["Ti", "2i", 0.269, 0.1769, 0.5775], ["Ti", "2i", 0.2775, 0.6747, 0.5829], ["Ti", "2i", 0.3544, 0.648, 0.2084], ["Ti", "2i", 0.3469, 0.1473, 0.2033], ["O", "2i", 0.0062, 0.6983, 0.7608], ["O", "2i", 0.0672, 0.6974, 0.4148], ["O", "2i", 0.0917, 0.6947, 0.0838], ["O", "2i", 0.2703, 0.9555, 0.1391], ["O", "2i", 0.2908, 0.9893, 0.7904], ["O", "2i", 0.3103, 0.9772, 0.4563], ["O", "2i", 0.3792, 0.3468, 0.9819], ["O", "2i", 0.4053, 0.3487, 0.3248], ["O", "2i", 0.423, 0.3618, 0.6323]], "relaxed_in": "r²SCAN+U (U = 1.4 eV on Ti)", "starting_structure": "a calculated one from the Open Quantum Materials Database"}, "ground_state": {"method": "r²SCAN+U", "program": "our DFT code", "energy_above_hull_meV_per_atom": 2, "magnetic_order": "antiferromagnetic"}, "run_times": {"this_property": ["Our DFT code, r²SCAN+U single point with Bader charges (56 atoms, 70 k-points, spin-polarised): 4.4 min on 16 vCPUs (AMD EPYC)."]}}